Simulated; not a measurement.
{"formula": "KCeTeBr2", "space_group": "Cmcm", "property": "Bader charges", "method": {"name": "r²SCAN+rVV10, with Bader's analysis of the density", "program": "our DFT code", "known_error": "In our tests on over 100 crystals, our DFT code's and VASP's mean charges of an element differed by 0.01 e in the median, and by about 0.3 e at most, in perchlorates, where our DFT code's match a calculation with all the electrons."}, "notes": ["A Bader charge is not an oxidation state: in a salt it's usually smaller, and in an alloy it also counts how the atoms share the space.", "Our own script averages the atoms' charges, and gives any maximum of the density on a bond between two like atoms of a non-metal or metalloid to those atoms.", "The values leave out spin–orbit coupling.", "The remaining notes are on the crystal's structure and ground state.", "r²SCAN leaves the 4f electron of trivalent Ce at the Fermi level, which can make an insulator a metal. A partly filled 4f shell has several states in r²SCAN, and a calculation can end in one that is up to 0.1 eV per atom above the lowest.", "Beside the open 4f shell of trivalent Ce, Eu or Yb, the gap in r²SCAN+rVV10 usually opens at the 4f levels, and was 4 to 8 times too narrow in our tests on five oxides.", "r²SCAN+rVV10 can choose the wrong magnetic order, or give one to a crystal that really has none."], "values": {"mean_charges_e": {"K": 0.85, "Ce": 1.81, "Te": -1.17, "Br": -0.75}, "mean_basin_volumes_Å3": {"K": 21.6, "Ce": 22.2, "Te": 49.6, "Br": 42.9}}, "structure": {"cell": {"a": 4.573, "b": 18.072, "c": 8.967}, "sites": [["K", "4c", 0, 0.2913, 0.25], ["Ce", "4a", 0, 0, 0], ["Te", "4c", 0, 0.5006, 0.25], ["Br", "8f", 0, 0.1592, 0.5051]], "relaxed_in": "r²SCAN+rVV10", "starting_structure": "a calculated one from the Alexandria database"}, "ground_state": {"method": "r²SCAN+rVV10", "program": "our DFT code", "energy_above_hull_meV_per_atom": 69, "magnetic_order": "antiferromagnetic"}, "notes_on_the_results": {"notes": ["The basins leave out 3% of the cell, where the density is under 0.001 electrons per bohr³."]}, "run_times": {"this_property": ["Our DFT code, r²SCAN+rVV10 single point with Bader charges (10 atoms, 144 k-points, spin-polarised): 1.9 min on 16 vCPUs (Intel Xeon)."]}}